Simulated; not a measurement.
{"material": "amorphous SiO₂/largely crystalline HfO₂ with an oxide layer of 50% Lu and 50% V", "family": "dipole layers between amorphous silica and largely crystalline hafnia", "design": {"dopant": "V", "codopant": "Lu", "share": 50}, "added_cations_1e14_per_cm2": {"Lu": 3.63, "V": 3.63}, "method": "Learned potentials made this structure. NEP89 quenched the two films, and PET-MAD relaxed them, and then, with every mass set to 25 u, melted the middle of the stack at 5000 K, held it at 3200 K for 4.5 ps, cooled it to 1400 K in 9 ps and then to 100 K, and relaxed it. r²SCAN at 500 eV (PAW, Γ point, dipole correction) then relaxed it for up to 12 steps, towards 0.12 eV/Å. Atoms tagged 0 stayed where the potentials put them, and those tagged 2 moved as one body. The undoped stacks' and crystalline oxides' values were calculated beforehand in the DFT code, with the same PAW files. A threshold shift is the vacuum step of a blank, which is the same stack with a layer of HfO₂, less this stack's.", "check_against_measurements": "This method missed its check: for six elements, differences between mean shifts were 0.32 V off, where 0.25 was allowed and predicting no change gives 0.44. That supports a large change's direction, and not its size. The other quantities are unchecked. No measured shift was compared for Lu. No measured shift was compared for V.", "limits": "There is no silicon channel, gate metal or fixed charge, and the layer was put at the interface by hand. The potentials have no explicit long-range electrostatics. PET-MAD's energies favour large dipoles more than r²SCAN's do, so it probably exaggerates differences between layers. The slab's free faces can set its gap. The melt's height is fixed by an assumed volume for each oxide, which the added thickness mostly repeats.", "note": "This is one small glass. Its step scatters from glass to glass by 0.6 to 1.2 V, depending on the layer, so only the mean of many is a prediction. A state's shares are as the DFT code divides it among the atoms, and another division would give other shares.", "zero_of_the_shifts": "The blank only adds HfO₂ to HfO₂, which should shift nothing, yet its vacuum step lies 0.26 ± 0.05 V from that of the stack with no layer, for an unknown cause. So the zero of these shifts is unsure by about that much, and those from the blank were mostly more negative than the measured ones. This layer's mean shift is negative from the blank and positive from the stack with no layer, so the calculation doesn't show which way it moves a threshold.", "threshold_shift_of_all_cells_V": {"mean": -0.132, "standard_error": 0.076, "cells": 128, "mean_from_the_stack_with_no_layer": 0.132}, "r2SCAN": {"vacuum_step_hafnia_less_silica_eV": -0.579, "slab_gap_eV": 2.384, "highest_filled_state_shares": {"Si": 0.0, "O": 0.95, "Hf": 0.05, "Lu": 0.0, "V": 0.0}, "lowest_empty_state_shares": {"Si": 0.0, "O": 0.26, "Hf": 0.03, "Lu": 0.0, "V": 0.71}, "threshold_shift_V": -1.262, "largest_force_left_eV_per_angstrom": 0.1, "dopants": {"Lu": {"effective_coordination_number": 5.49, "oxygen_bond_angstrom": 2.23, "share_of_its_oxygens_on_Si": 0.35, "share_of_its_oxygens_on_Hf": 0.6}, "V": {"effective_coordination_number": 3.86, "oxygen_bond_angstrom": 1.731, "share_of_its_oxygens_on_Si": 0.06, "share_of_its_oxygens_on_Hf": 0.76}}, "Si_O_Si_bridges": 43, "oxygens_on_one_Si": 10, "O_O_bonds": 0}, "structure_from_the_learned_potentials": {"cell_angstrom": [10.5, 10.5, 30.0], "elements": "Si O O O O Si Si O O O Si O Si O O Si Si O Si Si O O O O O O O Si O O Si O O O O O O O Si O Si Si O O Si O Si O O O O Si O O O O Si O O O Si O O Si O O Si O O Si Si Si O O O O Hf O O Hf Hf O O O O O Hf O O O O O Hf O O O Hf O O O O O O Hf O O Hf Hf Hf O O O O O Hf O O Hf Hf Hf O O Hf O O Hf O O O O Hf Hf O O Hf O Hf O Hf Hf O Hf Hf O Lu O O Lu V O O V O O O O O O O V O V O Lu O Lu O O", "tags": "111110100100100011010101010011010011110010011010100100100001111001011011112111211211121112121122212211112122121221111112222221212122112222122222111111111111111111111111", "positions_angstrom": [[10.435, 2.512, 15.108], [7.781, 9.594, 12.354], [2.675, 8.848, 11.897], [2.146, 8.705, 15.152], [9.713, 2.421, 13.676], [1.683, 9.349, 6.218], [9.114, 7.013, 9.817], [3.358, 4.165, 8.814], [4.925, 0.256, 5.976], [8.695, 8.472, 10.353], [9.61, 0.079, 6.403], [5.833, 0.377, 8.443], [3.029, 2.27, 11.849], [0.012, 7.313, 9.095], [5.95, 8.423, 5.647], [5.747, 9.278, 8.713], [8.169, 1.992, 10.362], [2.161, 0.904, 12.241], [7.364, 8.308, 6.491], [5.874, 1.476, 12.32], [2.105, 6.207, 8.062], [0.092, 4.516, 12.584], [8.967, 1.576, 6.225], [6.579, 1.921, 13.713], [4.511, 8.769, 7.767], [5.844, 8.947, 10.3], [7.072, 8.589, 8.074], [4.584, 9.181, 6.173], [9.046, 0.65, 10.622], [1.127, 6.827, 11.92], [1.116, 0.447, 8.524], [4.542, 2.338, 12.428], [8.209, 4.13, 6.915], [3.106, 8.949, 5.495], [0.692, 1.143, 15.636], [3.332, 6.646, 13.223], [6.669, 1.705, 10.925], [5.346, 10.439, 12.361], [8.014, 2.541, 7.147], [8.266, 6.064, 8.815], [8.374, 5.583, 15.232], [0.682, 6.831, 7.69], [0.907, 7.991, 6.612], [0.049, 9.612, 12.062], [6.218, 9.137, 11.891], [1.533, 2.036, 8.509], [9.083, 9.705, 11.347], [8.243, 2.182, 8.719], [1.299, 4.942, 10.161], [2.145, 10.183, 7.53], [6.48, 2.259, 6.739], [1.56, 10.054, 11.562], [10.131, 0.107, 7.96], [10.202, 5.732, 7.034], [7.32, 4.95, 16.315], [7.892, 6.78, 6.322], [8.597, 5.654, 7.265], [3.987, 2.076, 7.549], [8.492, 9.428, 6.083], [7.788, 7.148, 15.142], [0.385, 5.513, 11.37], [3.351, 6.534, 10.46], [8.669, 3.197, 11.372], [5.31, 1.259, 7.18], [0.48, 10.253, 5.524], [3.345, 2.068, 10.253], [3.064, 2.584, 8.747], [1.37, 10.289, 9.975], [5.785, 7.99, 12.885], [2.675, 5.5, 9.382], [2.691, 7.181, 11.841], [9.201, 3.73, 12.84], [0.341, 10.156, 20.842], [9.317, 2.753, 16.282], [2.03, 9.119, 22.691], [7.445, 5.276, 20.732], [4.636, 9.319, 17.359], [3.418, 3.557, 17.162], [9.028, 9.119, 22.689], [0.589, 8.857, 19.055], [5.789, 6.51, 20.311], [3.78, 8.793, 24.504], [5.738, 10.385, 18.798], [0.244, 2.256, 20.603], [2.075, 5.193, 18.858], [2.025, 1.146, 22.489], [7.415, 9.187, 15.346], [0.463, 5.308, 20.859], [3.804, 5.405, 20.741], [5.529, 3.867, 22.689], [7.265, 0.252, 20.767], [9.03, 3.871, 22.693], [3.995, 4.003, 18.961], [3.651, 0.012, 20.828], [3.778, 1.1, 24.444], [0.278, 6.352, 24.454], [3.78, 10.232, 22.973], [9.379, 6.01, 11.036], [7.279, 6.351, 24.449], [2.03, 3.87, 22.688], [5.519, 9.846, 15.344], [6.856, 8.704, 17.168], [1.042, 0.305, 18.497], [5.281, 1.125, 20.315], [0.281, 3.541, 24.503], [9.736, 7.486, 19.882], [5.528, 7.646, 24.079], [0.278, 10.234, 22.974], [2.481, 1.867, 16.614], [7.277, 3.541, 24.505], [9.135, 9.905, 18.875], [0.278, 8.794, 24.503], [9.026, 1.147, 22.493], [3.568, 0.483, 17.38], [0.658, 4.657, 17.179], [7.624, 6.826, 18.695], [5.571, 5.201, 18.575], [9.23, 0.99, 20.404], [7.228, 9.061, 19.24], [9.028, 7.647, 24.08], [9.03, 6.398, 22.495], [3.78, 6.35, 24.451], [5.528, 2.395, 24.079], [5.526, 1.146, 22.493], [0.278, 1.1, 24.446], [1.863, 1.205, 20.343], [7.277, 8.792, 24.504], [0.31, 8.039, 17.189], [5.526, 6.394, 22.496], [5.746, 2.764, 19.259], [9.029, 2.395, 24.079], [2.028, 7.648, 24.083], [1.833, 7.607, 20.137], [6.935, 8.033, 20.852], [0.279, 4.986, 22.98], [5.53, 9.117, 22.687], [3.78, 4.984, 22.978], [7.279, 1.1, 24.45], [9.844, 0.997, 17.344], [7.279, 4.983, 22.978], [2.027, 6.398, 22.498], [2.029, 2.396, 24.075], [7.28, 10.234, 22.976], [3.778, 3.542, 24.503], [4.17, 8.563, 14.158], [5.217, 7.83, 18.848], [9.489, 4.96, 18.616], [2.843, 4.722, 14.232], [5.3, 2.635, 14.867], [2.0, 6.017, 16.191], [3.402, 2.459, 20.112], [8.805, 6.082, 19.716], [0.955, 2.741, 17.777], [4.47, 7.603, 16.064], [8.309, 4.71, 13.806], [8.714, 10.42, 16.074], [4.912, 4.266, 14.641], [8.643, 1.948, 18.711], [6.068, 2.451, 16.332], [1.952, 5.981, 20.46], [1.175, 3.601, 15.287], [1.888, 7.772, 16.503], [3.711, 1.945, 14.959], [6.108, 6.586, 17.008], [9.836, 5.507, 15.893], [7.294, 3.394, 17.816], [2.666, 8.518, 17.876], [2.465, 3.612, 12.484]]}, "structure_after_r2SCAN": {"cell_angstrom": [10.5, 10.5, 30.0], "elements": "Si O O O O Si Si O O O Si O Si O O Si Si O Si Si O O O O O O O Si O O Si O O O O O O O Si O Si Si O O Si O Si O O O O Si O O O O Si O O O Si O O Si O O Si O O Si Si Si O O O O Hf O O Hf Hf O O O O O Hf O O O O O Hf O O O Hf O O O O O O Hf O O Hf Hf Hf O O O O O Hf O O Hf Hf Hf O O Hf O O Hf O O O O Hf Hf O O Hf O Hf O Hf Hf O Hf Hf O Lu O O Lu V O O V O O O O O O O V O V O Lu O Lu O O", "tags": "111110100100100011010101010011010011110010011010100100100001111001011011112111211211121112121122212211112122121221111112222221212122112222122222111111111111111111111111", "positions_angstrom": [[10.65, 1.957, 14.764], [7.854, 9.655, 12.308], [2.724, 8.748, 11.862], [2.139, 8.29, 14.905], [9.974, 2.036, 13.304], [1.683, 9.349, 6.218], [9.136, 6.958, 9.837], [3.358, 4.165, 8.814], [4.925, 0.256, 5.976], [8.699, 8.397, 10.399], [9.61, 0.079, 6.403], [5.833, 0.377, 8.443], [3.123, 2.163, 11.761], [0.012, 7.313, 9.095], [5.95, 8.423, 5.647], [5.747, 9.278, 8.713], [8.244, 1.876, 10.307], [2.283, 0.799, 12.206], [7.364, 8.308, 6.491], [5.929, 1.39, 12.314], [2.105, 6.207, 8.062], [0.16, 4.397, 12.568], [8.967, 1.576, 6.225], [6.63, 1.768, 13.722], [4.511, 8.769, 7.767], [5.865, 8.901, 10.304], [7.072, 8.589, 8.074], [4.584, 9.181, 6.173], [9.148, 0.545, 10.499], [1.172, 6.734, 11.968], [1.116, 0.447, 8.524], [4.637, 2.31, 12.314], [8.209, 4.13, 6.915], [3.106, 8.949, 5.495], [0.838, 0.538, 15.232], [3.504, 6.462, 13.049], [6.788, 1.582, 10.955], [5.367, 10.356, 12.337], [8.014, 2.541, 7.147], [8.266, 6.064, 8.815], [8.46, 5.002, 15.079], [0.682, 6.831, 7.69], [0.907, 7.991, 6.612], [0.123, 9.543, 12.031], [6.327, 9.122, 11.874], [1.533, 2.036, 8.509], [9.16, 9.659, 11.319], [8.243, 2.182, 8.719], [1.308, 4.936, 10.146], [2.145, 10.183, 7.53], [6.48, 2.259, 6.739], [1.628, 9.981, 11.529], [10.131, 0.107, 7.96], [10.202, 5.732, 7.034], [7.45, 4.314, 16.148], [7.892, 6.78, 6.322], [8.597, 5.654, 7.265], [3.987, 2.076, 7.549], [8.492, 9.428, 6.083], [7.805, 6.511, 14.893], [0.409, 5.439, 11.393], [3.386, 6.54, 10.392], [8.85, 3.092, 11.187], [5.31, 1.259, 7.18], [0.48, 10.253, 5.524], [3.422, 1.947, 10.175], [3.064, 2.584, 8.747], [1.413, 10.247, 9.951], [6.08, 7.988, 12.978], [2.675, 5.5, 9.382], [2.723, 7.082, 11.793], [9.375, 3.424, 12.689], [0.442, 9.348, 20.436], [9.514, 2.146, 15.919], [2.119, 8.254, 22.282], [7.502, 4.408, 20.296], [4.656, 8.7, 17.182], [3.535, 2.878, 16.892], [9.117, 8.254, 22.281], [0.631, 8.139, 18.686], [5.863, 5.759, 19.951], [3.869, 7.928, 24.095], [5.89, 9.708, 18.454], [0.348, 1.445, 20.272], [2.162, 4.474, 18.493], [2.115, 0.282, 22.081], [7.335, 8.531, 15.03], [0.5, 4.539, 20.464], [3.866, 4.626, 20.378], [5.618, 3.003, 22.281], [7.377, -0.584, 20.401], [9.119, 3.006, 22.284], [4.087, 3.255, 18.706], [3.744, -0.803, 20.408], [3.868, 0.236, 24.035], [0.367, 5.488, 24.045], [3.87, 9.367, 22.564], [9.418, 5.954, 11.048], [7.368, 5.486, 24.04], [2.119, 3.006, 22.279], [5.496, 9.391, 15.32], [6.838, 7.938, 16.844], [0.975, -0.393, 18.1], [5.356, 0.38, 19.98], [0.371, 2.676, 24.094], [9.805, 6.758, 19.51], [5.618, 6.782, 23.671], [0.367, 9.369, 22.565], [2.582, 1.227, 16.327], [7.367, 2.677, 24.096], [9.171, 9.134, 18.465], [0.367, 7.93, 24.094], [9.116, 0.283, 22.084], [3.572, -0.114, 17.3], [0.752, 3.979, 16.905], [7.684, 6.042, 18.324], [5.611, 4.495, 18.235], [9.331, 0.198, 19.991], [7.313, 8.292, 18.875], [9.117, 6.783, 23.671], [9.119, 5.534, 22.087], [3.87, 5.486, 24.043], [5.618, 1.531, 23.67], [5.616, 0.282, 22.084], [0.368, 0.236, 24.037], [1.961, 0.423, 19.921], [7.366, 7.928, 24.095], [0.365, 7.371, 16.8], [5.616, 5.53, 22.087], [5.862, 2.111, 19.125], [9.118, 1.531, 23.67], [2.117, 6.784, 23.674], [1.841, 6.838, 19.788], [7.116, 7.186, 20.484], [0.368, 4.121, 22.572], [5.619, 8.253, 22.278], [3.869, 4.12, 22.569], [7.369, 0.235, 24.041], [9.868, 0.315, 16.898], [7.369, 4.118, 22.569], [2.117, 5.534, 22.09], [2.118, 1.531, 23.666], [7.369, 9.369, 22.567], [3.868, 2.677, 24.094], [4.155, 8.364, 14.025], [5.254, 7.125, 18.564], [9.538, 4.207, 18.314], [3.01, 4.482, 14.115], [5.42, 2.32, 14.97], [2.069, 5.456, 15.888], [3.496, 1.686, 19.818], [8.858, 5.368, 19.399], [1.088, 2.061, 17.476], [4.373, 7.085, 15.763], [8.334, 4.188, 13.646], [8.722, 9.73, 15.655], [4.984, 4.009, 14.832], [8.735, 1.23, 18.345], [6.188, 1.93, 16.371], [1.995, 5.227, 20.113], [1.384, 3.031, 15.025], [1.959, 7.214, 16.181], [3.975, 1.408, 14.769], [6.005, 5.857, 16.597], [9.95, 4.919, 15.661], [7.456, 2.928, 17.84], [2.651, 7.902, 17.631], [2.505, 3.504, 12.315]]}, "run_times": ["melt and quench of 2 cells with the learned potential PET-MAD, 64 runs (168 atoms): 2,407 to 5,410 s each on 4 vCPUs (AMD EPYC, Intel Xeon).", "r²SCAN relaxation, 128 runs (168 atoms): 108 to 1,601 s each on 16 vCPUs (AMD EPYC, Intel Xeon).", "HSE06 single point, 4 runs (168 atoms): 664 to 1,218 s each on 16 vCPUs (AMD EPYC, Intel Xeon)."]}